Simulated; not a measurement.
{"film": "amorphous SnO₂", "guest": "Ti", "charge": "+4", "method": "Plane-wave PAW DFT in our DFT code, at Γ, in fixed periodic cells with one added atom of the guest. Many starts were proposed by a learned potential, and r²SCAN found every structure here, with a cutoff of 330 eV, coarse grids and a held total spin. Energies are single points at those structures, with a free spin and the program's search for lower electronic states, in r²SCAN, r²SCAN+rVV10 and PBEsol at 570 eV, and in HSE06 and DD-PBE0 at 510 eV. (The cutoffs are smooth, and the program's warnings quote their upper ends, 10% higher.) Another method may prefer another site, spin or path than r²SCAN's. DD-PBE0 is PBE0 with 1/ε∞ of exact exchange, here 0.23. A full shell with a wide gap was tested for a magnetic state only in r²SCAN. There is no spin–orbit coupling, and no thermal or zero-point term. A cell's highest filled and lowest empty Kohn–Sham levels are given where they lie at the guest, shifted for its images, which can put them outside the gap.", "cells": "The film is modelled by 6 periodic cells, with no surface, which were chosen from 8 for a low energy and a wide gap. First the learned potential PET-MAD-S 1.6 quenched them from the melt at a median rate of about 60 K/ps, with springs to keep hot anions from pairing. r²SCAN, in an earlier build of our DFT code, then aged each by keeping whichever of over 100 local disturbances lowered it, and r²SCAN+rVV10 relaxed it to zero stress. This record uses 2 of them.", "check_against_measurements": "This film and charge haven't been checked. In the method's main check, which it missed, singly charged ions' barriers in SiO₂ and As₂Se₃ were about a quarter too low. Six looser comparisons were from 56% too low to 31% too high, and four disputed or doubtful measurements were missed by factors of 2 to 9.", "known_errors": "Cells' barriers scatter by a median 21% of their mean. A missed chain leaves a barrier too high, and a missed site too low. Searched twice as hard from another seed, 11 barriers under 2.8 eV moved by a mean of 7% (37% at worst). Higher ones are usually too high: 11 moved by a mean of 12% (39% at worst), mostly downwards. The RPA, at r²SCAN's structures, differed from 113 full shells' barriers by a mean of 4%, and VASP's r²SCAN from 14 barriers by 1%. In cells four times as large, 9 barriers at charge +1 moved by a mean of 1.4%, and 3 other saddles weren't found again. Real films have rarer and deeper traps, and other defects, than a few small cells do.", "film_alone": {"atoms_in_a_cell": {"O": 70, "Sn": 35}, "density_g_per_cm3": 6.86, "r²SCAN_permittivity_at_Γ_as_a_median_of_three_cells": {"static": 14.66, "optical": 4.26}, "gap_at_Γ_eV": {"r²SCAN": 1.22, "r²SCAN+rVV10": 1.19, "PBEsol": 0.62, "HSE06": 2.26, "DD-PBE0": 2.8}}, "definitions": "A cell's barrier is the highest top on the lowest chain of hops found that takes the guest from its lowest site to a site at least 10 Å away, and counts from the lowest site. The search, in r²SCAN, pulled the guest from the low sites in many directions, ran elastic bands between some of them, converged the saddles that mattered, and relaxed to both sides of each. The other methods were run only at the first site and r²SCAN's one or two highest tops, so they can miss their own highest. It's that atom's own barrier, with no field and no other defect. The charge is the whole cell's, and the barrier has no correction for its images. The film's strain energy is that of its atoms as they stand, with the guest taken away, over the untouched film. Its lasting change compares the last site with the first, each emptied and relaxed. Two of the film's atoms count as bonded up to 0.33 Å over their covalent radii's sum, unless both are Si, Ge, B or P and they share two or more N, O or C neighbours. A bond is listed as broken or made only if their distance also changes by over 0.5 Å, and a metal's contacts with metals, Si or Ge aren't listed.", "this_charge's_mean_energy_over_the_stablest_at_mid-gap_eV": {"r²SCAN": 0.0, "HSE06": 0.0}, "methods_spread_percent_of_r²SCAN's": 7, "methods_agree_on_the_cells'_order": true, "rates": {"about": "log₁₀ of the rate a second of such a move, from each method's mean barrier, with an assumed prefactor of 10¹³ a second, no field, and the film and the charge unchanged. An error of 0.2 eV is 1.5 powers of ten at 400 °C.", "100 °C": {"r²SCAN": -44.3, "r²SCAN+rVV10": -44.1, "PBEsol": -40.2, "HSE06": -43.9, "DD-PBE0": -44.0, "r²SCAN's_slowest_and_fastest_cells": [-51.0, -37.4]}, "400 °C": {"r²SCAN": -18.7, "r²SCAN+rVV10": -18.7, "PBEsol": -16.5, "HSE06": -18.5, "DD-PBE0": -18.6, "r²SCAN's_slowest_and_fastest_cells": [-22.5, -14.9]}}, "by_cell": {"cell 2": {"search": "259 pulls and 9 bands met 195 sites and 15 converged saddles, in 13,934 force calls, of which the last 5,406 gained little or nothing.", "r²SCAN": {"lowest_site": {"film's_bonds_changed": {"broken": {"Sn–O": 29}, "made": {"Sn–O": 25}}, "guest's_Bader_charge_e": 2.34, "cell's_moment_μB": 0, "film's_strain_energy_eV": 4.9, "atoms_within_3.6_Å_of_the_guest_xyz": "O 0.59 -1.06 1.33; O -1.47 -0.85 -0.76; O 0.56 1.81 0.04; O 1.56 -0.75 -1.12; O -1.35 0.67 1.50; O -0.18 0.77 -2.20; O 2.74 0.52 1.20; O -1.58 2.64 -0.93; Sn -1.62 2.60 1.08; Sn -0.06 -2.91 1.47; Sn 1.77 2.25 1.58; Sn -1.78 -0.44 -2.74; Sn 1.63 0.22 -2.91; Sn 2.99 -1.64 -0.02; Sn 0.11 2.79 -2.01; O -2.09 -2.41 1.41"}, "highest_top": {"distance_from_the_lowest_site_Å": 5.6, "film's_bonds_changed_since_then": {"broken": {"Sn–O": 12}, "made": {"Sn–O": 10}}, "guest's_Bader_charge_e": 2.31, "cell's_moment_μB": 0, "highest_filled_level": {"over_the_film's_valence_edge_eV": -1.03, "share_on_the_guest": 0.01}, "film's_strain_energy_eV": 8.43}, "hops": [{"top_eV": 3.08, "neighbours_at_the_top_Å": "O 1.80, O 1.85, O 1.88, O 1.91, O 2.22, O 2.79", "next_site_eV": 2.22, "neighbours_there_Å": "O 1.80, O 1.81, O 1.93, O 1.99, O 2.02, O 2.73", "guest_moves_Å": 2.8, "film's_largest_move_Å": 0.9, "lesser_sites_passed": 3}, {"top_eV": 2.96, "neighbours_at_the_top_Å": "O 1.82, O 1.83, O 1.86, O 1.90, O 2.15", "next_site_eV": 1.48, "neighbours_there_Å": "O 1.79, O 1.90, O 1.98, O 2.00, O 2.02, O 2.09", "guest_moves_Å": 1.3, "film's_largest_move_Å": 1.5}, {"top_eV": 3.5, "neighbours_at_the_top_Å": "O 1.84, O 1.86, O 1.89, O 1.90, O 2.28, O 2.45", "next_site_eV": 2.42, "neighbours_there_Å": "O 1.89, O 1.89, O 1.96, O 1.98, O 1.99, O 2.05", "guest_moves_Å": 2.8, "film's_largest_move_Å": 1.3, "lesser_sites_passed": 1}, {"top_eV": 4.74, "next_site_eV": 1.74, "guest_moves_Å": 3.0, "film's_largest_move_Å": 1.6, "lesser_sites_passed": 2}, {"top_eV": 3.71, "neighbours_at_the_top_Å": "O 1.79, O 1.82, O 1.86, O 2.04, O 2.47", "next_site_eV": 2.99, "guest_moves_Å": 2.6, "film's_largest_move_Å": 1.4, "lesser_sites_passed": 5}, {"top_eV": 4.18, "neighbours_at_the_top_Å": "O 1.83, O 1.90, O 2.00, O 2.03, O 2.18, O 2.57", "next_site_eV": 3.77, "neighbours_there_Å": "O 1.84, O 1.85, O 1.87, O 1.93, O 2.21", "guest_moves_Å": 1.3, "film's_largest_move_Å": 0.9}], "film's_bonds_changed_at_the_end": {"broken": {"Sn–O": 16}, "made": {"Sn–O": 24}}, "lasting_change_in_the_film_eV": 0.26}}}, "doubts": ["Some of these results are doubtful; see the notes after them."], "notes_on_the_results": {"doubts": ["In cell 1 the guest leaves the film damaged, so a lower way probably exists, which may be a collective one."]}, "run_times": ["further relaxations at one charge, in r²SCAN at the searches' cutoff, in our DFT code, 2 runs (106 atoms): 77 to 101 s each on one H100.", "a stretch of the search for hops, in r²SCAN at the searches' cutoff, in our DFT code, 8 runs (106 atoms): 374 to 1,539 s each on one H100.", "searches for saddles and their ends with a learned potential, and not DFT, 6 runs (106 atoms): 668 to 793 s each on one shared H100.", "saddles from proposed paths, in r²SCAN at the searches' cutoff, in our DFT code, 2 runs (106 atoms): 197 to 364 s each on one H100.", "bands that could complete a lower chain, in r²SCAN at the searches' cutoff, in our DFT code, 2 runs (106 atoms): 30 to 35 s each on one H100.", "relaxations of the film with the guest taken out, in r²SCAN at the searches' cutoff, in our DFT code, 3 runs (105 atoms): 422 to 564 s each on 4 vCPUs (AMD EPYC 9755).", "single points in r²SCAN, with the search for lower states, in our DFT code, 9 runs (105 to 106 atoms): 119 to 792 s each on 8 vCPUs (AMD EPYC 9755).", "single points in r²SCAN, then r²SCAN+rVV10, then PBEsol, with the search for lower states, in our DFT code, 5 runs (106 atoms): 150 to 199 s each on 8 vCPUs (AMD EPYC 9755).", "single points in HSE06, then DD-PBE0, with the search for lower states, in our DFT code, 5 runs (106 atoms): 28 to 39 s each on one H100."]}